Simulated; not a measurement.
{"formula": "Nb2NiOsSn2", "space_group": "I-42d", "property": "orbital make-up of the electronic states", "method": {"name": "r²SCAN, with Löwdin's projections of the states", "program": "our DFT code", "known_error": "In our tests on 61 crystals, our DFT code and VASP agreed within 0.05 eV on a centre and 1 point on a share nine times in ten, but another choice of orbitals often changes a share by 10 to 60% of itself, and typically moves a centre by 0.1 eV, or by 0.3 for an early metal's d and 0.7 for a metal's p."}, "notes": ["Our DFT code projects the states on free atoms' orbitals, made orthogonal by Löwdin's method, and our own script averages over energy, so counts and shares are approximate.", "A shell's centre is the mean energy of the middle 80% of its filled states, over all its element's atoms, and its marks are the means around their 10% and 90% points. Its count includes its share of the bonds, so a formally empty shell has one too.", "Energies are from the valence-band top, and states are counted down to −12 eV, or −17 for Nb 4d, Sn 5s and Sn 5p. A shell may have gaps between its marks, so its centre is a mean and needn't be a level. Weight in a distant band can pull a mark far out, and the centre too.", "The shares of the highest filled and the lowest empty state are means over any states that are degenerate with them. Those within 0.3 eV can differ, since a flatter band nearby can outweigh that state.", "The rest of the states lies in shells that aren't named, such as most elements' outer s, or in no orbital, as between the atoms. Most metals' empty p shells aren't projected on, so their neighbours' counts and shares take in part of that weight.", "These states are calculated without spin–orbit coupling, which would split Os 5d and Sn 5p.", "The remaining notes are on the crystal's structure and ground state.", "In an intermetallic compound, boride, carbide or silicide of a transition metal, the gap in r²SCAN can be too wide as well as too narrow."], "structure": {"cell": {"a": 6.11, "c": 12.181}, "sites": [["Nb", "8d", 0.2537, 0.25, 0.125], ["Ni", "4a", 0, 0, 0], ["Os", "4b", 0, 0, 0.5], ["Sn", "8d", 0.7656, 0.25, 0.125]], "relaxed_in": "r²SCAN", "starting_structure": "a calculated one from the Open Quantum Materials Database"}, "values": {"filled_shells": {"Nb 4d": {"electrons_per_atom": 4.2, "centre_eV": -2.2, "lower_mark_eV": -5.1, "upper_mark_eV": -0.6}, "Ni 3d": {"electrons_per_atom": 8.8, "centre_eV": -2.41, "lower_mark_eV": -3.5, "upper_mark_eV": -1.5}, "Os 5d": {"electrons_per_atom": 7.1, "centre_eV": -2.54, "lower_mark_eV": -4.3, "upper_mark_eV": -0.9}, "Sn 5s": {"electrons_per_atom": 1.3, "centre_eV": -8.02, "lower_mark_eV": -9.1, "upper_mark_eV": -4.1}, "Sn 5p": {"electrons_per_atom": 2.9, "centre_eV": -3.02, "lower_mark_eV": -5.0, "upper_mark_eV": -0.7}}, "shares_within_0.3_eV_of_the_valence_band_top_percent": {"Nb 4d": 36, "Os 5d": 33, "Sn 5p": 19, "Ni 3d": 4, "the rest": 8}, "shares_within_0.3_eV_of_the_conduction_band_bottom_percent": {"Nb 4d": 58, "Ni 3d": 22, "Sn 5p": 11, "Os 5d": 6, "the rest": 2}, "shares_of_the_highest_filled_state_percent": {"Sn 5p": 40, "Nb 4d": 29, "Os 5d": 24, "Ni 3d": 3, "the rest": 5}, "shares_of_the_lowest_empty_state_percent": {"Nb 4d": 54, "Ni 3d": 29, "Sn 5p": 11, "Os 5d": 5, "the rest": 1}}, "ground_state": {"method": "r²SCAN", "program": "our DFT code", "energy_above_hull_meV_per_atom": 0, "magnetic_order": "none"}, "run_times": {"this_property": ["Our DFT code, r²SCAN single point with density of states (12 atoms, 6×6×6 k-mesh, 10×10×10 k-mesh for the density of states): 33 s on 16 vCPUs (AMD EPYC)."]}}